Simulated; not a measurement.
{"formula": "Ba2Mn3O8", "space_group": "C2/m", "property": "relaxed structure and formation energy", "method": {"name": "r²SCAN+U (U = 1.7 eV on Mn)", "program": "dft", "known_error": "On oxides and halides with a U in our tests, it missed measured formation enthalpies by 0.03 eV per atom and volumes by 1% on average. Its competing phases and elements may have used any of our builds. Put on one zero, their energies agreed within 0.13 meV per atom in nine of ten, but about one magnetic run in fifty ended in another state."}, "notes": ["A learned potential took the relaxation's first steps, and DFT finished it. No distortion of lower symmetry was looked for, except any that an order of spins or orbitals brings, so the crystal may be unstable against one.", "The hull is built from a list of measured and predicted phases of these elements, in the same method. Most of those were relaxed by a learned potential and then loosely by DFT, which in a few left the potential's cell as it was.", "The energies of the metals with a U, and of O₂, F₂ and Cl₂, each have a shift that is fitted to measured formation enthalpies.", "A label such as Mn1 counts that element's sites, in the structure's order.", "The formation energy is relative to bcc Ba, Mn's fitted energy and O₂'s fitted energy.", "Its gap is called direct or indirect in the zone of the magnetic cell, which is twice as large as the crystal's primitive cell and folds its bands.", "In our tests on oxides, the gap in r²SCAN with a U missed measured ones by 0.5 eV on average, and was about as often too wide as too narrow.", "r²SCAN+U can choose the wrong magnetic order, or give one to a crystal that really has none."], "values": {"formation_energy_eV_per_atom": -2.31, "energy_above_hull_meV_per_atom": 70, "band_gap_eV": 1.86, "gap_is_direct": false, "least_direct_gap_eV": 1.94, "density_g_per_cm3": 5.33, "volume_Å3_per_atom": 13.6, "magnetic_order": "antiferromagnetic", "kind_of_order_is_decided_in_this_method": true, "net_moment_μB_per_formula_unit": 0.0, "dimensions_of_bonding": 3, "is_polar": false, "nearest_neighbours_Å": {"Mn–O": 1.88, "Ba–O": 2.5}, "neighbours": {"Ba": "6 O at 2.50 to 2.83 Å [distorted BaO₆ trigonal prism; 1 more O at 3.37 Å]", "Mn1": "6 O (4 at 1.90 and 2 at 1.94 Å) [MnO₆ octahedron, angles 81 to 99°]", "Mn2": "6 O (2 at 1.88, 2 at 1.89 and 2 at 2.03 Å) [MnO₆ octahedron, angles 79 to 101°]", "O1": "3 Mn (1 at 1.94 and 2 at 2.03 Å) and 1 Ba at 2.66 Å", "O2": "2 Mn at 1.88 Å (101° apart) and 1 Ba at 2.52 Å", "O3": "2 Mn at 1.89 and 1.90 Å (103° apart) and 2 Ba at 2.50 and 2.83 Å"}, "shortest_distances_of_other_pairs_Å": {"Mn–Mn": 2.9, "Ba–Mn": 3.64, "Ba–Ba": 3.67}, "lowest_mixture_of_other_formulas": [{"formula": "BaMnO3", "space_group": "P6_3/mmc", "share_of_atoms": 0.714, "formation_energy_eV_per_atom": -2.539, "structure_is_from": "the Materials Project"}, {"formula": "BaMn8O16", "space_group": "P-1", "share_of_atoms": 0.275, "formation_energy_eV_per_atom": -2.064, "structure_is_by_analogy": true}, {"formula": "O2", "share_of_atoms": 0.011}], "energy_above_that_mixture_meV_per_atom": 70}, "structure": {"cell": {"a": 12.354, "b": 5.956, "c": 5.084, "beta": 109.05}, "sites": [["Ba", "4i", 0.2795, 0, 0.8229], ["Mn", "2a", 0, 0, 0], ["Mn", "4h", 0, 0.2563, 0.5], ["O", "4i", 0.0861, 0, 0.394], ["O", "4i", 0.4056, 0, 0.5196], ["O", "8j", 0.0851, 0.2185, 0.8796]], "relaxed_in": "r²SCAN+U (U = 1.7 eV on Mn)", "before_relaxation": {"source": "a calculated one from the Open Quantum Materials Database", "space_group": "C2/m", "cell": {"a": 12.181, "b": 6.009, "c": 5.137, "beta": 108.87}, "sites": [["Ba", "4i", 0.2794, 0, 0.8237], ["Mn", "2a", 0, 0, 0], ["Mn", "4h", 0, 0.2549, 0.5], ["O", "4i", 0.089, 0, 0.3938], ["O", "4i", 0.4023, 0, 0.514], ["O", "8j", 0.0865, 0.2189, 0.8792]]}}, "notes_on_the_results": {"notes": ["Through its 6 O, Ba shares edges with 2 Ba and 3 Mn, and corners with 7 Mn. Through its 6 O, Mn1 shares edges with 2 Ba and 4 Mn, and corners with 6 Ba. Through its 6 O, Mn2 shares edges with 2 Ba and 4 Mn, and corners with 4 Ba.", "Learned potentials relaxed some other structures of this formula and put them higher, and DFT didn't calculate them. The nearest is in space group P4/mmm, and is estimated to lie about 210 meV per atom higher.", "The relaxed crystal is itself among the listed phases, one built by analogy with a form of Ca₂Mn₃O₈.", "Occupations of the d shells' natural orbitals, out of 1 for each spin, with U = 1.7 eV on Mn: Mn1, majority 0.99 × 3, 0.50, 0.49 and minority 0.34, 0.31, 0.15, 0.11, 0.10; Mn2, majority 0.99 × 3, 0.49 × 2 and minority 0.33, 0.30, 0.17, 0.14, 0.10."]}, "run_times": {"relaxation_and_ground_state": ["The learned potential PET-OMat, first guess at the structure, which DFT may not use (13 atoms): 11 s on 4 vCPUs (AMD EPYC).", "r²SCAN+U single point, 8 runs (13 atoms): from 9 s (60 k-points, light settings) to 16 s (60 k-points, spin-polarised, light settings) on 4 vCPUs (AMD EPYC), summing to 1.7 min.", "r²SCAN+U single point, 13 runs (spin-polarised): from 7 s (26 atoms, 30 k-points, light settings) to 31 s (26 atoms, 128 k-points) on 16 vCPUs (AMD EPYC), summing to 2.6 min.", "r²SCAN+U relaxation, 3 runs (spin-polarised): from 11 s (13 atoms, 48 k-points, 6 steps) to 16 s (26 atoms, 30 k-points, 4 steps) on 16 vCPUs (AMD EPYC), summing to 38 s.", "r²SCAN+U single point with band energies, 3 runs (26 atoms, 128 k-points, spin-polarised): from 32 s (bands at 15 k-points) to 59 s (bands at 108 k-points) on 16 vCPUs (AMD EPYC), summing to 2.2 min.", "Together these used 95 vCPU-minutes."]}}